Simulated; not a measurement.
{"material": "amorphous Ge₃₉P₅Te₅₆", "family": "selector and phase-change alloys", "design": {"base": "Te", "second": "Ge", "second_percent": 39, "third": "P", "third_percent": 5, "fourth": null, "fourth_percent": 0}, "nominal_atomic_percent": {"Ge": 39.0, "P": 5.0, "Te": 56.0}, "method": "One cell of this glass, which learned potentials quenched from the melt and DFT then relaxed. One cell's values scatter about the glass's. The melts were cooled under a load, which was chosen to bring six trial glasses near their measured densities. So fast a quench leaves more disorder than a real glass has, and the composition may really crystallise or unmix. VASP then calculated the cells in r²SCAN+rVV10 at one k-point, without spin. A cell counts as relaxed if no force is over 0.15 eV/Å. A learned potential proposes how the ions follow a strain or a field, and directions in which it slides are pinned. That can leave one cell's modulus a fifth too high. The moduli are Voigt's averages, an upper bound. Neighbours are counted within 0.4 Å of the sum of their covalent radii but not across four-membered rings, and their means are over the atoms. The mean bond length averages each kind of bond's median. The formation energy is from the elements' crystals and molecules, whose runs had their own cutoff and k-meshes, with no correction. The electrons' responses are plain r²SCAN's. The spectrum is of independent electrons on a finer mesh, with the empty bands raised by HSE06's shift. Tauc's line is fitted where α is 100,000 to 400,000 per cm. The index is at 1550 nm, from that spectrum alone. The index leaves out the defects' absorption, below the Tauc gap or under 0.25 eV in r²SCAN. A nearly gapless cell's index can be a fifth from the others'.", "check_against_measurements": {"summary": "Against measurements on chalcogenide films and glasses, this method's mean error, and its root-mean-square error in a change, were: density 3% low and 4% (32 cases, and 1 with no value); Young's modulus 14% low and 20% (32 cases); index 7% high and 11% (18 cases); dielectric constant κ 4% high and 24% (8 cases, and 2 with no value); Tauc gap 22% low and 29% (27 cases). Over amorphous materials of all sorts, they were 1% high and 2% for 50 bond lengths, and 1% high and 13% for 53 coordination numbers. Between like materials the Tauc gap did no better than predicting no change. There were too few cases to judge dielectric constant κ. No formation energy or thermal conductivity was compared.", "properties": {"density": {"bar": "met", "least_change_taken_as_resolved": "10%"}, "Young's modulus": {"bar": "missed, with an error in a change of 20%, against a bar of 13% and 44% for predicting no change", "least_change_taken_as_resolved": "22%"}, "refractive index": {"bar": "missed, with an error in a change of 11%, against a bar of 3.5% and 22% for predicting no change", "least_change_taken_as_resolved": "13%"}, "mean bond length": {"bar": "missed, with an error in a change of 2.7% among films, against a bar of 2% and 22% for predicting no change", "least_change_taken_as_resolved": "4%"}, "mean coordination number": {"bar": "missed, with an error in a change of 13% (15% among films), against a bar of 10% and 69% for predicting no change", "least_change_taken_as_resolved": "17%"}}, "failed": {"Tauc gap, between like materials": "an error in a change of 29%, against a bar of 9% and 24% for predicting no change"}}, "atoms_in_the_cell": {"Ge": 39, "P": 4, "Te": 56}, "density_g_per_cm3": 5.487, "youngs_modulus_gpa": 30.029, "mean_coordination": 2.869, "mean_bond_length_angstrom": 2.685, "formation_energy_ev_per_atom": 0.064, "bulk_modulus_gpa": 22.992, "shear_modulus_gpa": 11.709, "failures": [], "structure_from_the_learned_potential": {"cubic_cell_side_angstrom": 14.415, "positions_angstrom": {"Ge": [[3.07, 7.984, 4.807], [4.742, 5.125, 10.19], [6.267, 6.74, 6.325], [4.792, 13.148, 13.229], [2.579, 5.037, 7.063], [13.629, 14.39, 11.626], [7.386, 11.158, 9.931], [6.903, 2.928, 7.652], [6.335, 0.505, 10.442], [0.02, 13.521, 3.637], [10.277, 1.363, 9.531], [4.697, 6.502, 1.731], [13.398, 6.92, 13.054], [0.566, 1.396, 8.381], [10.333, 11.988, 6.719], [10.611, 3.586, 6.336], [6.849, 1.408, 14.007], [12.21, 9.112, 5.081], [7.749, 10.026, 5.218], [11.077, 5.271, 2.353], [11.247, 3.648, 12.133], [9.446, 1.107, 3.628], [8.089, 9.973, 14.103], [9.5, 6.222, 4.172], [11.02, 10.794, 10.201], [14.391, 12.115, 7.325], [0.196, 0.185, 14.024], [9.31, 3.985, 1.004], [5.499, 10.205, 2.692], [3.545, 11.824, 8.995], [7.052, 12.274, 2.169], [5.693, 8.27, 8.432], [12.045, 13.933, 2.968], [0.715, 10.967, 11.083], [0.849, 2.405, 2.16], [13.599, 4.303, 9.173], [5.645, 14.03, 5.611], [13.689, 5.809, 3.853], [7.557, 2.784, 3.867]], "P": [[8.602, 4.383, 5.295], [6.614, 7.983, 2.523], [7.757, 5.104, 7.171], [7.598, 7.677, 4.51]], "Te": [[13.578, 8.304, 2.685], [0.823, 12.526, 1.184], [9.108, 1.346, 6.81], [12.093, 14.107, 6.065], [11.958, 7.544, 10.936], [1.335, 10.035, 8.724], [4.306, 3.141, 8.531], [12.768, 11.696, 12.065], [4.241, 1.191, 11.783], [12.906, 1.49, 1.231], [13.355, 4.345, 13.48], [12.019, 8.283, 0.36], [2.235, 1.745, 0.036], [7.751, 2.675, 10.305], [1.598, 7.146, 12.965], [6.157, 13.434, 8.231], [5.438, 14.256, 1.333], [8.707, 7.861, 1.158], [9.343, 1.289, 0.872], [14.163, 3.36, 6.822], [2.285, 14.234, 7.274], [5.284, 2.212, 5.035], [4.396, 4.48, 12.68], [4.343, 5.616, 4.899], [6.956, 6.438, 10.03], [12.803, 14.365, 8.814], [11.579, 3.077, 3.871], [6.752, 4.064, 1.709], [9.146, 4.896, 12.981], [9.22, 12.177, 0.599], [5.489, 10.261, 14.351], [12.232, 10.282, 7.695], [11.099, 6.882, 6.113], [0.677, 2.735, 10.666], [8.923, 9.452, 11.68], [14.075, 6.853, 9.335], [2.962, 8.644, 2.31], [0.76, 7.336, 5.794], [9.717, 12.953, 9.432], [12.455, 11.914, 1.252], [1.202, 4.97, 2.131], [5.095, 7.124, 13.499], [4.917, 10.068, 10.604], [11.007, 4.163, 9.538], [1.556, 1.114, 4.37], [11.095, 1.019, 12.258], [4.271, 9.955, 6.267], [0.535, 11.217, 4.755], [2.093, 13.138, 11.118], [1.702, 9.833, 13.229], [8.29, 9.425, 7.861], [7.423, 13.454, 12.323], [10.204, 10.527, 4.111], [7.934, 13.29, 4.476], [3.136, 6.849, 9.053], [3.621, 12.408, 4.857]]}}, "structure_relaxed_by_dft": {"cubic_cell_side_angstrom": 14.514, "positions_angstrom": {"Ge": [[2.958, 8.319, 4.991], [4.756, 5.128, 10.199], [6.233, 6.884, 6.463], [4.688, 13.041, 13.801], [2.489, 5.239, 7.111], [14.221, 13.982, 11.601], [7.953, 10.728, 9.994], [7.192, 3.304, 7.99], [5.967, 0.767, 10.524], [14.422, 13.238, 3.421], [10.23, 1.358, 9.789], [4.597, 6.558, 1.796], [13.492, 6.8, 13.152], [0.542, 1.545, 8.396], [10.456, 12.107, 6.771], [10.666, 3.763, 6.305], [6.487, 1.491, 14.405], [12.547, 9.162, 5.079], [8.003, 10.198, 5.571], [10.89, 5.4, 2.279], [11.231, 3.655, 12.344], [9.25, 1.49, 3.505], [8.084, 10.155, 14.226], [9.397, 6.451, 4.158], [11.253, 10.66, 10.162], [0.285, 12.284, 7.388], [0.247, 14.308, 14.101], [9.08, 4.195, 0.983], [5.27, 10.264, 2.648], [3.973, 12.075, 8.862], [7.165, 12.237, 2.489], [5.625, 8.31, 8.515], [12.012, 13.882, 2.926], [0.979, 10.626, 10.885], [0.854, 2.132, 2.083], [13.6, 4.469, 9.005], [5.812, 14.227, 5.668], [13.747, 5.505, 3.876], [7.392, 3.083, 4.01]], "P": [[8.61, 4.608, 5.382], [6.516, 8.119, 2.647], [7.917, 5.419, 7.273], [7.511, 7.924, 4.646]], "Te": [[13.805, 8.007, 2.626], [0.631, 12.114, 1.054], [8.978, 1.606, 6.958], [12.008, 14.367, 6.218], [12.064, 7.498, 11.042], [1.765, 10.123, 8.384], [4.555, 3.275, 8.262], [13.173, 11.468, 11.977], [3.646, 1.477, 11.407], [13.022, 1.213, 1.119], [13.33, 4.275, 13.753], [12.355, 8.45, 0.296], [2.281, 1.429, 14.508], [7.697, 2.795, 10.577], [1.533, 6.682, 12.843], [6.365, 13.768, 8.33], [5.435, 14.177, 1.704], [8.654, 8.165, 1.371], [9.113, 1.471, 0.812], [14.072, 3.308, 6.696], [2.401, 0.053, 7.405], [5.148, 2.174, 4.982], [4.506, 4.145, 12.655], [4.264, 5.797, 5.077], [6.932, 6.554, 10.13], [12.816, 0.096, 8.942], [11.534, 3.199, 3.744], [6.574, 4.341, 1.842], [9.163, 5.133, 13.059], [9.134, 12.455, 0.595], [5.433, 10.404, 14.419], [12.526, 10.584, 7.733], [11.13, 6.982, 6.026], [0.99, 3.242, 10.365], [9.161, 9.351, 11.969], [13.794, 7.102, 8.947], [2.852, 8.732, 2.313], [0.638, 7.067, 5.684], [9.627, 12.824, 9.797], [12.107, 11.977, 0.983], [1.307, 4.656, 2.36], [5.473, 6.745, 13.752], [5.452, 10.607, 10.738], [11.021, 4.097, 9.682], [1.388, 0.757, 4.225], [11.149, 1.077, 12.379], [4.973, 10.549, 6.653], [0.661, 11.162, 4.899], [2.23, 12.88, 11.358], [2.173, 9.338, 12.806], [8.77, 9.099, 7.982], [7.034, 13.892, 12.555], [10.458, 10.687, 4.241], [8.238, 13.654, 4.507], [3.189, 7.038, 9.141], [3.816, 12.574, 4.969]]}}, "run_times": ["melt and quench on a learned NEP in LAMMPS, and an anneal on PET-MAD-S 1.6, 6 runs (99 to 101 atoms): 1,018 to 1,344 s each on 4 vCPUs (AMD EPYC).", "r²SCAN+rVV10 relaxation in VASP, 6 runs (99 to 101 atoms): 855 to 1,758 s each on 16 vCPUs (AMD EPYC, Intel Xeon).", "r²SCAN response to a field in VASP, with no result, 2 runs: 81 to 95 s each on 16 vCPUs (AMD EPYC).", "r²SCAN+rVV10 elastic constants in VASP, 6 runs (99 to 101 atoms): 696 to 1,413 s each on 16 vCPUs (AMD EPYC, Intel Xeon).", "HSE06 levels in VASP, 4 runs (99 to 101 atoms): 181 to 227 s each on 16 vCPUs (AMD EPYC, Intel Xeon).", "r²SCAN optical spectrum in VASP, 4 runs (99 to 101 atoms): 650 to 889 s each on 16 vCPUs (AMD EPYC).", "r²SCAN response to a field in VASP, 2 runs (99 to 101 atoms): 2,180 to 3,049 s each on 16 vCPUs (AMD EPYC).", "r²SCAN+rVV10 force constants in VASP, 2 runs (99 to 101 atoms): 584 to 593 s each on 16 vCPUs (AMD EPYC)."]}